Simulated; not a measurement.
{"formula": "K2Rh2USe6", "space_group": "C2/m", "property": "relaxed structure and formation energy", "method": {"name": "r²SCAN+rVV10", "program": "dft", "known_error": "On compounds of Pa to Cm in our tests, with or without rVV10, it missed over 50 measured formation enthalpies by 0.07 to 0.08 eV per atom and 147 volumes by 2.2% on average. Its competing phases and elements may have used any of our builds. Put on one zero, their energies agreed within 0.13 meV per atom in nine of ten, but about one magnetic run in fifty ended in another state."}, "notes": ["A learned potential took the relaxation's first steps, and DFT finished it. No distortion of lower symmetry was looked for, except any that an order of spins or orbitals brings, so the crystal may be unstable against one.", "The values with spin–orbit coupling rest on a further run, with no atom moved and the spins started along c. All the others leave it out. With Pa to Cm we haven't tested the coupling's effect on the formation energy against measurement, and it can differ much between functionals and between programs.", "The hull is built from a list of measured and predicted phases of these elements, in the same method. Most of those were relaxed by a learned potential and then loosely by DFT, which in a few left the potential's cell as it was.", "In our tests the cohesive energies of 22 transition metals missed by 0.4 eV per atom on average, and a compound carries its elements' errors in proportion.", "In our tests the cohesive energies of Th to Cm missed by up to 1 eV per atom.", "A label such as Se1 counts that element's sites, in the structure's order.", "The formation energy is relative to bcc K, fcc Rh, α-U and trigonal Se.", "Our list of phases has no other structure of this formula, so none was compared.", "A partly filled 5f shell has several states in r²SCAN, and a calculation can end in one that is up to 0.1 eV per atom above the lowest, with another gap and another ranking of the magnetic orders.", "The moments on uranium are the spins alone, without the orbital moment, which opposes the spin and is usually as large or larger. The real moments on uranium, and their order, may be quite different, or they may vanish.", "Uranium has no stable isotope, so this crystal is radioactive.", "Its gap is called direct or indirect in the zone of the magnetic cell, which is twice as large as the crystal's primitive cell and folds its bands. r²SCAN puts the filled 5f levels of uranium too high and the empty ones too low, so the real gap may be much wider than r²SCAN's.", "Its band edges weren't searched for again with spin–orbit coupling, so its gap with that may be too wide. Its two gaps alone don't show whether spin–orbit coupling has inverted the bands.", "With spin–orbit coupling a gap in r²SCAN+rVV10 is usually too narrow, unless the bands are inverted, so it needn't be nearer the real one than the gap without.", "r²SCAN+rVV10 can choose the wrong magnetic order, or give one to a crystal that really has none."], "structure": {"cell": {"a": 6.34, "b": 11.391, "c": 8.094, "beta": 104.08}, "sites": [["K", "4g", 0, 0.1551, 0], ["Rh", "4h", 0, 0.3347, 0.5], ["U", "2c", 0, 0, 0.5], ["Se", "4i", 0.3141, 0, 0.3077], ["Se", "8j", 0.2387, 0.1846, 0.6884]], "relaxed_in": "r²SCAN+rVV10", "before_relaxation": {"source": "a calculated one from the Alexandria database", "space_group": "C2/m", "cell": {"a": 6.427, "b": 11.314, "c": 8.262, "beta": 103.88}, "sites": [["K", "4g", 0, 0.1588, 0], ["Rh", "4h", 0, 0.3335, 0.5], ["U", "2c", 0, 0, 0.5], ["Se", "4i", 0.3081, 0, 0.3113], ["Se", "8j", 0.2378, 0.1814, 0.6865]]}}, "values": {"formation_energy_eV_per_atom": -1.072, "energy_above_hull_meV_per_atom": 42, "cohesive_energy_eV_per_atom": 4.32, "band_gap_eV": 0.42, "gap_is_direct": false, "least_direct_gap_eV": 0.44, "density_g_per_cm3": 5.83, "volume_Å3_per_atom": 25.77, "magnetic_order": "antiferromagnetic", "kind_of_order_is_decided_in_this_method": true, "net_moment_μB_per_formula_unit": 0.0, "formation_energy_with_spin_orbit_eV_per_atom": -1.071, "band_gap_with_spin_orbit_eV": 0.31, "dimensions_of_bonding": 3, "is_polar": false, "nearest_neighbours_Å": {"Rh–Se": 2.52, "U–Se": 2.81, "K–Se": 3.23}, "neighbours": {"K": "6 Se (2 at 3.23, 2 at 3.26 and 2 at 3.30 Å)", "Rh": "6 Se (2 at 2.52, 2 at 2.53 and 2 at 2.54 Å) [RhSe₆ octahedron, angles 84 to 99°]", "U": "6 Se at 2.81 Å [USe₆ octahedron, angles 83 to 97°]", "Se1": "2 Rh at 2.54 Å (96° apart), 1 U at 2.81 Å and 2 K at 3.30 Å", "Se2": "2 Rh at 2.52 and 2.53 Å (95° apart), 1 U at 2.81 Å and 2 K at 3.23 and 3.26 Å"}, "shortest_distances_of_other_pairs_Å": {"K–K": 3.53, "Rh–U": 3.69, "Rh–Rh": 3.71}, "lowest_mixture_of_other_formulas": [{"formula": "K2USe3", "space_group": "C2/m", "share_of_atoms": 0.545, "formation_energy_eV_per_atom": -1.606, "structure_is_by_analogy": true}, {"formula": "Rh2Se3", "space_group": "Pbcn", "share_of_atoms": 0.455, "formation_energy_eV_per_atom": -0.523, "structure_is_from": "the Materials Project"}], "energy_above_that_mixture_meV_per_atom": 42}, "notes_on_the_results": {"notes": ["Through its 6 Se, Rh shares edges with 3 Rh and 3 U. Through its 6 Se, U shares edges with 6 Rh. That count leaves out K."]}, "run_times": {"relaxation_and_ground_state": ["The learned potential PET-OMat, first guess at the structure, which DFT may not use (11 atoms): 9 s on 4 vCPUs (AMD EPYC).", "r²SCAN+rVV10 single point, 2 runs (11 atoms): 18 s (40 k-points, spin-polarised) and 23 s (80 k-points, light settings) on 4 vCPUs.", "r²SCAN+rVV10 single point, 13 runs (spin-polarised): from 8 s (11 atoms, 80 k-points, light settings) to 2.2 min (22 atoms, 90 k-points) on 16 vCPUs, summing to 7.4 min.", "r²SCAN+rVV10 relaxation (11 atoms, 144 k-points, spin-polarised, 7 steps): 5.1 min on 16 vCPUs (Intel Xeon).", "r²SCAN+rVV10 single point with band energies, 4 runs (22 atoms, spin-polarised): from 67 s (24 k-points, bands at 13 k-points) to 4.0 min (90 k-points, bands at 142 k-points) on 16 vCPUs (Intel Xeon), summing to 10 min.", "r²SCAN+rVV10+SOC single point with band energies (22 atoms, 24 k-points, bands at 13 k-points): 2.4 min on 16 vCPUs (Intel Xeon).", "Together these used 6.8 vCPU-hours."]}}